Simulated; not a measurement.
{"formula": "KMnBi", "space_group": "P4/nmm", "property": "orbital make-up of the electronic states", "method": {"name": "r²SCAN+rVV10, with Löwdin's projections of the states", "program": "our DFT code", "known_error": "In our tests on 61 crystals, our DFT code and VASP agreed within 0.05 eV on a centre and 1 point on a share nine times in ten, but another choice of orbitals often changes a share by 10 to 60% of itself, and typically moves a centre by 0.1 eV, or by 0.3 for an early metal's d and 0.7 for a metal's p."}, "notes": ["Our DFT code projects the states on free atoms' orbitals, made orthogonal by Löwdin's method, and our own script averages over energy, so counts and shares are approximate.", "A shell's centre is the mean energy of the middle 80% of its filled states, over all its element's atoms, and its marks are the means around their 10% and 90% points. Its count includes its share of the bonds, so a formally empty shell has one too.", "Energies are from the valence-band top, and states are counted down to −12 eV, or −17 for K 3p, Bi 6s and Bi 6p. A shell may have gaps between its marks, so its centre is a mean and needn't be a level. Weight in a distant band can pull a mark far out, and the centre too.", "The shares of the highest filled and the lowest empty state are means over any states that are degenerate with them. Those within 0.3 eV can differ, since a flatter band nearby can outweigh that state.", "These states are calculated without spin–orbit coupling, which would split Bi 6p, and could mix or swap the make-up of the band edges.", "The remaining notes are on the crystal's structure and ground state.", "The ground state's two gaps alone don't show whether spin–orbit coupling has inverted the bands.", "Without spin–orbit coupling, the gap in r²SCAN+rVV10 of a compound of Pb, Bi or Po can be far wider than the real one, as it is in PbTe and Bi₂Te₃.", "With spin–orbit coupling a gap in r²SCAN+rVV10 is usually too narrow, unless the bands are inverted, so it needn't be nearer the real one than the gap without.", "r²SCAN+rVV10 can choose the wrong magnetic order, or give one to a crystal that really has none."], "caution": "Some of these results are doubtful; see the notes after them.", "structure": {"origin_choice": 2, "cell": {"a": 4.718, "c": 8.254}, "sites": [["K", "2c", 0.25, 0.25, 0.346], ["Mn", "2a", 0.75, 0.25, 0], ["Bi", "2c", 0.25, 0.25, 0.8011]], "relaxed_in": "r²SCAN+rVV10", "starting_structure": "a calculated one from the Materials Project"}, "values": {"filled_shells": {"K 3p": {"electrons_per_atom": 6.0, "centre_eV": -14.84, "lower_mark_eV": -14.9, "upper_mark_eV": -14.8}, "Mn 3d": {"electrons_per_atom": 5.4, "centre_eV": -3.3, "lower_mark_eV": -3.8, "upper_mark_eV": -1.4}, "Bi 6s": {"electrons_per_atom": 1.8, "centre_eV": -10.46, "lower_mark_eV": -10.8, "upper_mark_eV": -8.5}, "Bi 6p": {"electrons_per_atom": 4.5, "centre_eV": -1.86, "lower_mark_eV": -3.8, "upper_mark_eV": -0.5}}, "shares_within_0.3_eV_of_the_valence_band_top_percent": {"Bi 6p": 64, "Mn 3d": 30, "the rest": 6}, "shares_within_0.3_eV_of_the_conduction_band_bottom_percent": {"Mn 3d": 37, "Bi 6s": 10, "Bi 6p": 5, "the rest": 49}, "shares_of_the_highest_filled_state_percent": {"Bi 6p": 62, "Mn 3d": 34, "the rest": 4}, "shares_of_the_lowest_empty_state_percent": {"Bi 6s": 22, "Mn 3d": 9, "Bi 6p": 3, "the rest": 67}}, "ground_state": {"method": "r²SCAN+rVV10", "program": "our DFT code", "energy_above_hull_meV_per_atom": 0, "magnetic_order": "antiferromagnetic"}, "notes_on_the_results": {"notes": ["The highest energy at which K 3p holds most of the states is −14.76 eV, and the next band begins 3.65 eV above that.", "The rest of the states lies in shells that aren't named, such as most elements' outer s, or in no orbital, as between the atoms. At the conduction-band bottom it is so large that the named shells are a poor description. Most metals' empty p shells aren't projected on, so their neighbours' counts and shares take in part of that weight."]}, "run_times": {"this_property": ["Our DFT code, r²SCAN+rVV10 single point with density of states (6 atoms, 144 k-points, 1,008-point k-mesh for the density of states, spin-polarised): 29 s on 16 vCPUs (AMD EPYC)."]}}